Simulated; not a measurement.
{"step": "CH3CH(CH3)NCHCHNC(CH2)CH3* → CH3CH(CH3)NCHCHN* + CH3CCH2*", "face": "NiSi(111)", "about": "Part of a network of reactions for the thermal atomic layer deposition of NiSi on itself. The slab was cut from the crystal at rev-vdW-DF2's lattice (a = 5.156, b = 3.364, c = 5.600 Å), and is 8.2 Å thick, with its lowest 57% of atoms held and Ni and Si outermost. In rev-vdW-DF2 it had the lowest surface energy, by only 1 to 3%, of 39 endings of 9 low-index faces that aren't polar, each in its smallest cell, at chemical potentials midway between those of the film's equilibria with its two neighbouring solids. In rev-vdW-DF2's tests of this slab with Cl, CO and an adatom, a finer k-mesh than the energies' moved an energy of adsorption by up to 0.01 eV (0.8%), a wider cell (where the site was the same) by 0.009 eV (0.7%), and more held layers by 0.03 eV (2.3%), where the percentages are of those energies' mean size.", "method": "Plane-wave PAW DFT in our DFT code. rev-vdW-DF2 made the structures and vibrations, from starts that learned potentials proposed, and r²SCAN+rVV10, optB88-vdW and RPBE are single points on those structures. optB88-vdW is close kin to rev-vdW-DF2, so their agreement shows little, and RPBE has no dispersion, so it binds large fragments too weakly. A star marks what is adsorbed. Each fragment is alone in its cell on a clean face, where a film that grows is crowded and rough. Energies are electronic, with no zero-point energy unless they say so. The slab is Ni56Si64, with its lowest 68 atoms held, in a cell of 1.54 nm² by 25 Å, with a dipole correction. Its k-mesh is 2×2 shifted for structures and 3×3 shifted for energies, which are extrapolated from a Gaussian smearing of 0.2 eV. Each energy had a search for lower electronic states. rev-vdW-DF2's also tested for a magnet, and the other methods have spin only where it found one. Wavenumbers are with the slab held still, so by the reduced mass the stretch of a bond to one of its atoms is too low, by up to about half where that atom is much the lighter. Reactants and products are each at their lowest found, and apart, from runs that aren't among those timed here. Free molecules and solids were relaxed in rev-vdW-DF2 too, in cells and meshes of their own, and each method has one cutoff for them and the slab. Atoms count as bonded within 1.22 times the sum of their covalent radii plus 0.1 Å, and hollows of different stacking aren't told apart.", "search": "The learned potential PET-MAD began 18 scans and 40 guesses with the bonds half made, and refined the lowest, which it also tried at 24 other places. Another learned potential climbed from 32 copies of the lowest tops. DFT tried 3 of the lowest paths, and a lower one may exist. Moves between sites and conformers are taken to be faster than the step. One calculator jumped between all these structures, which is the likely cause of any warning on its trajectory's energy.", "known_errors": ["Against 15 barriers of small molecules on Ru, Rh, Ir and NiAl, derived from measurements (three are those of functionals that match molecular beams, one of them RPBE), the mean absolute error was 0.41 eV (46% of the mean size) in rev-vdW-DF2, 0.50 (55%) in r²SCAN+rVV10, 0.35 (39%) in optB88-vdW and 0.16 (18%) in RPBE. On average rev-vdW-DF2 put the 7 from the gas 0.56 eV (77%) too low, the 5 splittings on the surface 0.29 eV (31%) too low and the 3 recombinations 0.28 eV (22%) too high. In rev-vdW-DF2, 29 differences between them of over 0.2 eV (0.87 on average) were 58% off, and 86% had the right sign. So rev-vdW-DF2 missed our pass mark (0.2 eV and 25%, with differences under 50% off and 85% right in sign). RPBE met it. Trends between faces are barely tested. No measured case had a halogen, a precursor or a large ligand, or was on Mo or a silicide.", "A random 162 steps were searched again on PET-MAD alone, about three times as hard and from another seed. In rev-vdW-DF2 its top was over 0.1 eV lower (about 14% of a typical barrier) in 24, and that much higher in 11. Only 10 of the lower ones were converged saddles that lead to the products, and those were at most 0.5 eV lower.", "As a test of the program alone, VASP made r²SCAN+rVV10 single points on the same structures for 1099 steps of smaller fragments without spin. Its barriers differed from our DFT code's by a mean 0.004 eV (0.6% of their mean size), and by at most 0.03."], "outcome": "The top is a saddle that was converged on DFT's forces, with a negative curvature along its mode. DFT relaxations from its two sides gave the structures before and after it. Those could stop at 0.05 eV/Å, so either may be a shelf and no true minimum.", "top_above_the_reactants_eV": {"rev-vdW-DF2": 1.36, "r²SCAN+rVV10": 1.43, "optB88-vdW": 1.31, "RPBE": 1.33, "range": "0.12 eV, 9% of their mean size (0.12 eV without RPBE)"}, "top_above_the_free_molecule_eV": {"rev-vdW-DF2": -2.88, "r²SCAN+rVV10": -3.34, "optB88-vdW": -2.96, "RPBE": -0.79, "range": "2.55 eV, 102% of their mean size (0.46 eV without RPBE)", "signs": "agree"}, "reaction_energy_eV": {"rev-vdW-DF2": -0.34, "r²SCAN+rVV10": -0.43, "optB88-vdW": -0.38, "RPBE": -0.45, "range": "0.11 eV, 27% of their mean size (0.09 eV without RPBE)", "signs": "agree"}, "rates": {"about": "By transition-state theory, at kT/h over the highest in free energy of the top and the two sides, with no tunnelling, diffusion or count of equivalent paths. Where two fragments meet, a constant is per site, and is to be multiplied by both coverages. The adsorbate's atoms vibrate harmonically on a rigid slab, with imaginary modes and those under 50 cm⁻¹ raised to that, which understates the entropy of what is loosely bound.", "°C": [200, 300, 400], "forward": {"rev-vdW-DF2_zero_point_change_to_the_top_eV": -0.12, "rev-vdW-DF2_prefactor_over_the_top_at_300_°C_per_s": "3.1e+13", "log10_rate_constant_per_s": {"rev-vdW-DF2": [0.1, 2.5, 4.2], "r²SCAN+rVV10": [-0.6, 1.9, 3.7], "optB88-vdW": [0.6, 3.0, 4.6], "RPBE": [0.4, 2.8, 4.5], "range": [1.2, 1.1, 0.9], "range_without_RPBE": [1.2, 1.1, 0.9]}}, "backward": {"rev-vdW-DF2_zero_point_change_to_the_top_eV": -0.05, "rev-vdW-DF2_prefactor_over_the_top_at_300_°C_per_s": "1.4e+13", "log10_rate_constant_per_s": {"rev-vdW-DF2": [-4.5, -1.4, 0.8], "r²SCAN+rVV10": [-6.2, -2.8, -0.4], "optB88-vdW": [-4.4, -1.3, 0.9], "RPBE": [-5.4, -2.1, 0.2], "range": [1.8, 1.5, 1.3], "range_without_RPBE": [1.8, 1.5, 1.3]}}, "from_the_gas": {"about": "Of an ideal gas that is trapped at every collision, and then either leaves or takes this step, on 15 sites a nm².", "collisions_per_site_and_s_at_10_Pa": [6900.0, 6200.0, 5800.0], "log10_chance_per_collision": {"rev-vdW-DF2": [0.0, 0.0, 0.0], "r²SCAN+rVV10": [0.0, 0.0, 0.0], "optB88-vdW": [0.0, 0.0, 0.0], "RPBE": [0.0, -0.5, -1.4], "range": [0.0, 0.5, 1.4], "range_without_RPBE": [0.0, 0.0, 0.0]}}}, "in_rev-vdW-DF2": {"apart": {"CH3CH(CH3)NCHCHNC(CH2)CH3*": "C to 1 Si (×2); N to 1 Si (×2)", "CH3CCH2*": "C to 1 Si; C to 2 Si", "CH3CH(CH3)NCHCHN*": "N to 1 Si; N to 2 Si"}, "along_the_path": {"before": {"eV_against_the_top_on_the_structures_mesh": -1.35, "parting_C4–N9_Å": 1.51, "bonded": "C to 1 Si (×2); N to 1 Si (×2)"}, "top": {"eV_against_the_top_on_the_structures_mesh": 0.0, "parting_C4–N9_Å": 2.3, "bonded": "C to 1 Si (×2); N to 2 Si; N to 1 Si"}, "after": {"eV_against_the_top_on_the_structures_mesh": -0.43, "parting_C4–N9_Å": 2.94, "bonded": "C to 1 Si; C to 1 Ni and 1 Si; N to 2 Si; N to 1 Si"}}, "at_the_top": {"bonds_to_the_slab_Å": {"C1–Si(s)": [1.92], "C4–Si(s)": [1.89], "N9–Si(s)": [1.76, 1.94], "N14–Si(s)": [1.79]}, "own_bonds_Å": {"C1–C4": 1.49, "C4–C5": 1.49, "N9–C10": 1.38, "C10–C12": 1.38, "C12–N14": 1.38, "N14–C15": 1.5, "C15–C17": 1.53, "C15–C21": 1.53}, "bader_charge_e": -2.88, "bader_charges_e": {"C1": -0.62, "C4": -0.55, "C5": 0.01, "N9": -1.66, "C10": 0.36, "C12": 0.4, "N14": -1.4, "C15": 0.32, "C17": 0.02, "C21": 0.03}, "work_function_eV": {"clean": 4.92, "with_it": 3.95}, "largest_move_of_a_slab_atom_Å": 0.3, "wavenumbers_cm-1": "140i 41 58 88 114 127 153 175 183 200 222 237 243 294 303 315 364 399 437 439 480 510 593 604 624 717 750 845 865 899 901 913 921 964 991 1016 1030 1104 1112 1134 1153 1174 1189 1291 1314 1322 1329 1345 1363 1383 1403 1412 1418 1425 1433 1447 1450 1503 2833 2874 2899 2916 2935 2938 2946 3002 3002 3004 3010 3014 3032 3054", "structure_Å": "C1 0.00 0.00 1.71; H2 0.82 0.62 2.13; H3 -0.15 -0.81 2.44; C4 -1.24 0.82 1.58; C5 -1.75 1.47 2.81; H6 -2.68 2.04 2.65; H7 -0.99 2.19 3.17; H8 -1.89 0.74 3.62; N9 -3.00 -0.51 0.91; C10 -4.06 -0.56 1.79; H11 -4.24 0.37 2.34; C12 -4.91 -1.58 2.17; H13 -5.55 -1.29 3.01; N14 -5.17 -2.86 1.72; C15 -5.78 -3.79 2.73; H16 -6.08 -4.68 2.14; C17 -7.06 -3.24 3.37; H18 -7.57 -4.06 3.90; H19 -7.75 -2.84 2.61; H20 -6.85 -2.46 4.12; C21 -4.73 -4.21 3.75; H22 -3.86 -4.66 3.25; H23 -5.16 -4.96 4.44; H24 -4.39 -3.35 4.34; Si(s) 0.55 -0.65 -0.01; Si(s) -2.21 1.00 -0.03; Si(s) -2.57 -1.66 -0.36; Si(s) -5.10 -3.52 0.05"}}, "notes": ["Whatever has over nine atoms other than H is in a wider cell than the rest. Each energy is taken against its own cell's clean slab.", "No barrier was sought between the gas and its adsorbed state."], "run_times": ["a search for a fragment's poses with the learned potential PET-MAD (144 atoms): 1,465 s on 16 vCPUs (AMD EPYC).", "a search for a step's saddles with the learned potential PET-MAD (144 atoms): 771 s on 16 vCPUs (AMD EPYC).", "rev-vdW-DF2 search for a saddle and its ends in our DFT code, with the learned potential PET-MAD choosing the steps (144 atoms): 1,171 s on 16 vCPUs (AMD EPYC).", "rev-vdW-DF2 relaxation of a slab in our DFT code (120 atoms): 55 s on 16 vCPUs (AMD EPYC).", "rev-vdW-DF2 single point on a slab in our DFT code, with a search for lower electronic states, 3 runs (120 to 144 atoms): 33 to 584 s each on 16 vCPUs (AMD EPYC).", "r²SCAN+rVV10 single point on a slab in our DFT code, with a search for lower electronic states, 2 runs (120 to 144 atoms): 330 to 370 s each on 16 vCPUs (AMD EPYC).", "optB88-vdW single point on a slab in our DFT code, with a search for lower electronic states, 2 runs (120 to 144 atoms): 115 to 306 s each on 16 vCPUs (AMD EPYC, Intel Xeon).", "RPBE single point on a slab in our DFT code, with a search for lower electronic states, 2 runs (120 to 144 atoms): 62 to 73 s each on 16 vCPUs (AMD EPYC).", "searches for saddles and their ends with a learned potential, and not DFT (144 atoms): 38 s on one shared H100.", "rev-vdW-DF2 force constants of an adsorbate by finite differences in our DFT code, 4 runs (144 atoms): 880 to 4,522 s each on 16 vCPUs (AMD EPYC, Intel Xeon)."]}